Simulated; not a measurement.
{"formula": "NiCo2FeSe6", "space_group": "R3", "property": "relaxed structure and formation energy", "method": {"name": "r²SCAN", "program": "dft", "known_error": "On magnetic metals in our tests, it missed measured formation enthalpies by 0.08 eV per atom and volumes by 2% on average. Its competing phases and elements may have used any of our builds. Put on one zero, their energies agreed within 0.13 meV per atom in nine of ten, but about one magnetic run in fifty ended in another state."}, "notes": ["A learned potential took the relaxation's first steps, and DFT finished it. No distortion of lower symmetry was looked for, except any that an order of spins or orbitals brings, so the crystal may be unstable against one.", "The hull is built from a list of measured and predicted phases of these elements, in the same method. Most of those were relaxed by a learned potential and then loosely by DFT, which in a few left the potential's cell as it was.", "In our tests the cohesive energies of 22 transition metals missed by 0.4 eV per atom on average, and a compound carries its elements' errors in proportion.", "The states at the Fermi level are averaged over about 0.1 eV.", "A label such as Co1 counts that element's sites, in the structure's order.", "Our list of phases has no other structure of this formula, so none was compared.", "Without a U, r²SCAN can turn an insulating sulfide or selenide with moments into a metal, as r²SCAN did GaV₄S₈ in our tests, though most such metals had no gap in HSE06 either.", "r²SCAN can give a metal moments that are too large, or that the real one lacks, and can choose the wrong order."], "caution": "Some of these results are doubtful; see the notes after them.", "structure": {"cell": {"a": 6.148, "c": 15.624}, "sites": [["Ni", "3a", 0, 0, 0], ["Co", "3a", 0, 0, 0.1933], ["Co", "3a", 0, 0, 0.6917], ["Fe", "3a", 0, 0, 0.5025], ["Se", "9b", -0.0031, 0.3092, 0.0964], ["Se", "9b", 0.0224, 0.6703, 0.2628]], "relaxed_in": "r²SCAN", "before_relaxation": {"source": "a calculated one from the Alexandria database", "space_group": "R3", "cell": {"a": 6.077, "c": 15.907}, "sites": [["Ni", "3a", 0, 0, 0], ["Co", "3a", 0, 0, 0.1991], ["Co", "3a", 0, 0, 0.701], ["Fe", "3a", 0, 0, 0.4975], ["Se", "9b", 0.0004, 0.3098, 0.1012], ["Se", "9b", 0.0327, 0.6719, 0.2663]]}}, "values": {"formation_energy_eV_per_atom": -0.266, "energy_above_hull_meV_per_atom": 107, "cohesive_energy_eV_per_atom": 3.66, "band_gap_eV": 0.0, "states_at_fermi_level_per_eV_per_atom": 0.51, "unenhanced_sommerfeld_coefficient_mJ_per_K2_per_mol_of_atoms": 1.21, "density_g_per_cm3": 6.88, "volume_Å3_per_atom": 17.05, "magnetic_order": "ferromagnetic", "kind_of_order_is_decided_in_this_method": false, "net_moment_μB_per_formula_unit": 3.03, "dimensions_of_bonding": 3, "is_polar": true, "nearest_neighbours_Å": {"Co–Se": 2.36, "Ni–Se": 2.4, "Fe–Se": 2.42}, "neighbours": {"Ni": "6 Se (3 at 2.40 and 3 at 2.43 Å) [NiSe₆ octahedron, angles 84 to 101°]", "Co1": "6 Se (3 at 2.36 and 3 at 2.44 Å) [CoSe₆ octahedron, angles 85 to 101°]", "Co2": "6 Se (3 at 2.39 and 3 at 2.43 Å) [CoSe₆ octahedron, angles 85 to 100°]", "Fe": "6 Se at 2.42 Å [FeSe₆ octahedron, angles 84 to 100°]", "Se1": "2 Co at 2.39 and 2.44 Å, 1 Fe at 2.42 Å and 1 Ni at 2.43 Å", "Se2": "2 Co at 2.36 and 2.43 Å, 1 Ni at 2.40 Å and 1 Fe at 2.42 Å"}, "shortest_distances_of_other_pairs_Å": {"Co–Fe": 2.96, "Ni–Co": 3.02}, "lowest_mixture_of_other_formulas": [{"formula": "Ni3Co3Se8", "space_group": "R-3m", "share_of_atoms": 0.35, "formation_energy_eV_per_atom": -0.373, "structure_is_from": "Alexandria"}, {"formula": "CoSe2", "space_group": "Pnnm", "share_of_atoms": 0.338, "formation_energy_eV_per_atom": -0.335, "structure_is_from": "the Materials Project"}, {"formula": "Fe4Se5", "space_group": "P4/n", "share_of_atoms": 0.225, "formation_energy_eV_per_atom": -0.429, "structure_is_from": "our own calculations"}, {"formula": "Ni2CoSe4", "space_group": "Imma", "share_of_atoms": 0.087, "formation_energy_eV_per_atom": -0.376, "structure_is_by_analogy": true}], "energy_above_that_mixture_meV_per_atom": 107, "lower_form_from_the_search_of_magnetic_orders": {"space_group": "P1", "cell": {"a": 6.123, "b": 6.132, "c": 6.383, "alpha": 61.77, "beta": 61.66, "gamma": 60.23}, "sites": [["Ni", "1a", 0, 0, 0], ["Co", "1a", 0.3122, 0.3064, 0.0734], ["Co", "1a", 0.807, 0.8038, 0.5804], ["Fe", "1a", 0.5008, 0.5056, 0.5061], ["Se", "1a", 0.0906, 0.4054, 0.7887], ["Se", "1a", 0.2127, 0.9114, 0.2861], ["Se", "1a", 0.4078, 0.7118, 0.7984], ["Se", "1a", 0.5942, 0.2053, 0.2904], ["Se", "1a", 0.7161, 0.0892, 0.7885], ["Se", "1a", 0.9155, 0.5932, 0.2825]]}}, "notes_on_the_results": {"notes": ["Through its 6 Se, Ni shares a face with 1 Co, edges with 3 Co, and corners with 3 Co and 6 Fe. Through its 6 Se, Co1 shares a face with 1 Ni, edges with 3 Fe, and corners with 3 Ni and 6 Co (Co–Se–Co 132 to 133°). Through its 6 Se, Co2 shares a face with 1 Fe, edges with 3 Ni, and corners with 6 Co (Co–Se–Co 132 to 133°) and 3 Fe. Through its 6 Se, Fe shares a face with 1 Co, edges with 3 Co, and corners with 6 Ni and 3 Co.", "The search of magnetic orders also led to another form, with space group P1 and 17.40 Å³ per atom, which is 4 meV per atom lower. That form is ferromagnetic, with moments of up to 2.71 μB within atomic spheres.", "Neighbours in that form: Ni has 6 Se at 2.39 to 2.44 Å [NiSe₆ octahedron, angles 84 to 101°]. Co1 and Co2 have 6 Se at 2.37 to 2.48 Å [CoSe₆ octahedron, angles 83 to 100°]. Fe has 6 Se at 2.43 to 2.49 Å [FeSe₆ octahedron, angles 83 to 100°]. Se1, Se2, Se3, Se4, Se5 and Se6 have 2 Co at 2.37 to 2.48 Å, 1 Ni at 2.39 to 2.44 Å and 1 Fe at 2.43 to 2.49 Å. The shortest Co–Fe distance is 3.03 Å and Ni–Co 3.10 Å.", "The other values and the later notes are of the crystal, and not of that form.", "The formation energy is relative to ferromagnetic fcc Ni, ferromagnetic fcc Co (lower in r²SCAN than its usual form), ferromagnetic bcc Fe and trigonal Se.", "The magnetic order is undecided, since the lowest states are too close to rank with confidence.", "The Ni, Co and Fe ions lie on a symmetry axis and, by a rough count from the net moment, may have their d level partly filled. Uniform strains that split it led to no clearly lower state, but no run started from a Jahn–Teller distortion that alternates from ion to ion. So r²SCAN could have missed a gap that needs such a distortion, or an order of the orbitals or charges."]}, "run_times": {"relaxation_and_ground_state": ["The learned potential PET-OMat, first guess at the structure, which DFT may not use (10 atoms): 9 s on 4 vCPUs (Intel Xeon).", "r²SCAN single point, 3 runs (10 atoms): from 26 s (4×4×4 k-mesh, spin-polarised) to 36 s (320 k-points, light settings) on 4 vCPUs (Intel Xeon), summing to 96 s.", "r²SCAN single point, 49 runs (spin-polarised): from 8 s (10 atoms, 6×6×6 k-mesh, light settings) to 4.5 min (20 atoms, 256 k-points) on 16 vCPUs, summing to 52 min.", "r²SCAN relaxation, 8 runs (spin-polarised): from 32 s (10 atoms, 6×6×6 k-mesh, 6 steps) to 6.7 min (20 atoms, 108 k-points, 12 steps) on 16 vCPUs, summing to 23 min.", "r²SCAN single point, 3 runs (10 atoms, spin-polarised, light settings): from 2.4 min (320 k-points) to 8.5 min (5×5×5 k-mesh) on 16 vCPUs, summing to 15 min.", "r²SCAN single point with band energies (10 atoms, 8×8×8 k-mesh, bands at 246 k-points, spin-polarised): 71 s on 16 vCPUs (Intel Xeon).", "Together these used 24 vCPU-hours."]}}